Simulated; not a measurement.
{"formula": "SrCaNi2", "space_group": "Amm2", "property": "orbital make-up of the electronic states", "method": {"name": "r²SCAN, with Löwdin's projections of the states", "program": "our DFT code", "known_error": "In our tests on 61 crystals, our DFT code and VASP agreed within 0.05 eV on a centre and 1 point on a share nine times in ten, but another choice of orbitals often changes a share by 10 to 60% of itself, and typically moves a centre by 0.1 eV, or by 0.3 for an early metal's d and 0.7 for a metal's p."}, "notes": ["Our DFT code projects the states on free atoms' orbitals, made orthogonal by Löwdin's method, and our own script averages over energy, so counts and shares are approximate.", "A shell's centre is the mean energy of the middle 80% of its filled states, over all its element's atoms, and its marks are the means around their 10% and 90% points. Its count includes its share of the bonds, so a formally empty shell has one too.", "Energies are from the Fermi level, and states are counted down to −12 eV. A shell may have gaps between its marks, so its centre is a mean and needn't be a level. Weight in a distant band can pull a mark far out, and the centre too.", "Densities of states are of both spins, and are converged to about 5%, except beside narrow peaks and in dips. Those at the Fermi level are averaged over about 0.1 eV, so beside a steep edge they take in its tail.", "The rest of the states lies in shells that aren't named, such as most elements' outer s, or in no orbital, as between the atoms. Most metals' empty p shells aren't projected on, so their neighbours' counts and shares take in part of that weight.", "The empty d shells of Sr and Ca are projected on for the shares, and not for the counts.", "The d shells of Sr and Ca are wide enough to take in part of the neighbours' states, so their weight at the Fermi level can be too high."], "structure": {"cell": {"a": 4.115, "b": 4.355, "c": 10.686}, "sites": [["Sr", "2a", 0, 0, 0], ["Ca", "2b", 0.5, 0, 0.2825], ["Ni", "2a", 0, 0, 0.6956], ["Ni", "2b", 0.5, 0, 0.6115]], "relaxed_in": "r²SCAN", "starting_structure": "a calculated one from the Alexandria database"}, "values": {"filled_shells": {"Ni 3d": {"electrons_per_atom": 9.1, "centre_eV": -1.6, "lower_mark_eV": -2.6, "upper_mark_eV": -0.6}}, "states_at_the_fermi_level_per_eV_per_atom": 0.55, "mean_states_per_eV_per_atom_in_ranges_from_the_fermi_level": {"−1.5 to 0 eV": 1.72, "−0.3 to 0 eV": 0.58, "0 to 0.3 eV": 0.49, "0 to 1.5 eV": 0.66}, "shares_at_the_fermi_level_percent": {"Ni 3d": 50, "Sr 4d": 15, "Ca 3d": 9, "the rest": 26}, "states_at_the_fermi_level_per_eV_per_atom_of_its_element": {"Sr 4d": 0.33, "Ca 3d": 0.2, "Ni 3d": 0.54}}, "ground_state": {"method": "r²SCAN", "program": "our DFT code", "energy_above_hull_meV_per_atom": 86, "magnetic_order": "none"}, "notes_on_the_results": {"notes": ["Within 1.5 eV of the Fermi level the density of states, per eV and atom and averaged over about 0.1 eV, is highest (2.89) at −1.35 eV. It stays above half of that from −2.63 to −0.73 eV, which reaches beyond those 1.5 eV. Within 1.5 eV of the Fermi level it is lowest (0.44) at +0.15 eV."]}, "run_times": {"this_property": ["Our DFT code, r²SCAN single point with density of states, 2 runs (4 atoms, 9×9×9 k-mesh, 16×16×16 k-mesh for the density of states): 26 to 33 s each on 16 vCPUs (AMD EPYC).", "Of these, the runs added for the analysis of the shells (methods run: r²SCAN) used 6.9 vCPU-minutes.", "Of these, the runs added for the analysis of the Fermi level (methods run: r²SCAN) used 8.8 vCPU-minutes.", "A calculation may also rest on runs that weren't added for it."]}}